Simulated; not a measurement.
{"formula": "Ag5(AsO4)F2", "space_group": "Amm2", "property": "dielectric response", "method": {"name": "r²SCAN perturbation theory, at 0 K", "program": "dft", "known_error": "In our tests against measurements, in r²SCAN, electronic permittivities were typically 5% off (81 crystals)."}, "notes": ["The remaining notes are on the crystal's structure and ground state.", "r²SCAN puts Cu's and Ag's filled d levels too high, so such a compound's gap is typically 0.8 to 1.5 eV too narrow, and can close."], "caution": "Some of these results are doubtful; see the notes after them.", "values": {"static_permittivity": null, "electronic_permittivity": null, "ionic_permittivity": null, "refractive_index": null, "principal_refractive_indices": null, "birefringence": null, "reflectance_below_the_gap": null, "electronic_polarisability_Å3_per_formula_unit": null, "static_permittivity_tensor": null, "electronic_permittivity_tensor": null, "born_charges_e": null, "infrared_active_frequencies_cm-1": null, "permittivity_that_each_adds": null, "other_optical_frequencies_cm-1": null, "highest_polar_longitudinal_frequency_cm-1": null}, "structure": {"cell": {"a": 6.999, "b": 8.876, "c": 5.589}, "sites": [["Ag", "2a", 0, 0, 0], ["Ag", "8f", 0.2524, 0.1676, 0.3994], ["As", "2b", 0.5, 0, 0.8868], ["O", "4c", 0.3073, 0, 0.0715], ["O", "4e", 0.5, 0.1576, 0.7152], ["F", "4d", 0, 0.1876, 0.6691]], "relaxed_in": "r²SCAN", "starting_structure": "a calculated one from the Alexandria database"}, "ground_state": {"method": "r²SCAN", "program": "dft", "energy_above_hull_meV_per_atom": 24, "magnetic_order": "none"}, "notes_on_the_results": {"notes": ["The numbers that follow are only as calculated, and are too unsure to count as results. In r²SCAN the gap is only 0.09 eV, under our limit of 0.1 eV, below which the response to a field may not be converged.", "Electronic permittivity ε∞, with the ions held: 4.80 along a, 4.61 along b and 4.93 along c, with a mean of 4.78. Well below the gap and above the vibrations, the mean gives a refractive index of 2.186, and the birefringence is 0.075. The least direct gap is only 0.33 eV in r²SCAN, whose gaps are usually too narrow, so the electronic permittivity and the figures that grow with it may be too large. In our tests r²SCAN's ε∞ was 7% above measurement in GaAs, but 29% in Cu₂O, whose band edge has d states.", "Born charges in e, as means over directions: Ag1 +1.24 (principal values +0.87, +1.15 and +1.69), Ag2 +1.40 (principal values +1.11, +1.46 and +1.62), As +3.48, O1 −1.84 (principal values −2.79, −1.38 and −1.34), O2 −1.86 (principal values −2.49, −1.58 and −1.52), F −1.45 (principal values −1.75, −1.43 and −1.18). For a shift and a field along c they are +0.87, +1.52, +3.48, −1.83, −1.95 and −1.43.", "Static permittivity, with the ions free and the cell held: 9.84 along a, 14.8 along b and 9.83 along c, with a mean of 11.5. Of the 6.70 that the ions add to the mean permittivity, 1.54 comes from the vibration at 107 cm⁻¹ (kinetic energy 37% Ag, 31% O and 29% As), 0.67 from that at 21 cm⁻¹ (75% Ag and 18% F) and 0.64 from that at 185 cm⁻¹ (41% O, 31% As and 24% Ag).", "Optical vibrations at Γ, without the longitudinal shift, run from 10i to 799 cm⁻¹, and number 33. The lowest optical vibration's kinetic energy is 81% Ag, and the highest one's 94% O. With the field that a long polar wave brings, the highest frequency in any direction is 813 cm⁻¹, and that vibration's kinetic energy is 86% O and 14% As.", "The lowest frequency is too near zero to tell whether the crystal would distort, since for such a vibration a real one under 20 cm⁻¹ can't be told from an imaginary one.", "By site, the lowest vibration's kinetic energy is 81% Ag2."]}, "run_times": {"this_property": ["r²SCAN DFPT Γ-point phonons, permittivity and Born charges with their ground state (12 atoms, 240 k-points, further k-points of its own for the field's response): 8.0 min on 16 vCPUs (Intel Xeon).", "r²SCAN DFPT Γ-point phonons with their ground state (12 atoms, 1,008 k-points): 6.1 min on 16 vCPUs (Intel Xeon).", "Together these used 3.7 vCPU-hours."]}}